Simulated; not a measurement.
{"formula": "BiPdF6", "space_group": "Fm-3m", "property": "electric field gradients and quadrupole couplings", "method": {"name": "r²SCAN", "program": "dft", "known_error": "In our tests on 74 crystals, none a known magnet or with a U, 83 quadrupole couplings lay typically 10% from the measured ones, but small ones can be far off, and in four salts with nearly degenerate d orbitals Fe's Mössbauer splittings were mostly 1.6 to 3 times too large."}, "notes": ["The gradients are for atoms at rest. Vzz is the tensor's principal value of largest size.", "Spin–orbit coupling is left out, which can move the gradients at and beside Bi. In our tests it moved some heavy elements' by next to nothing, and Bi's in Bi₂Se₃ by over half.", "The remaining notes are on the crystal's structure and ground state.", "Without a U, r²SCAN can turn an insulating oxide or halide with moments into a metal.", "r²SCAN can give a metal moments that are too large, or that the real one lacks, and can choose the wrong order."], "caution": "The crystal's structure or ground state is in some doubt; see the notes after the results.", "values": {"sites": {"Bi": {"Vzz_1e21_V_per_m2": null}, "Pd": {"Vzz_1e21_V_per_m2": null}, "F": {"Vzz_1e21_V_per_m2": 19.8, "asymmetry": 0.0, "Vzz_axis": "along ⟨100⟩ (along its bonds to Bi and Pd)"}}}, "structure": {"cell": {"a": 8.494}, "sites": [["Bi", "4a", 0, 0, 0], ["Pd", "4b", 0.5, 0.5, 0.5], ["F", "24e", 0.2604, 0, 0]], "relaxed_in": "r²SCAN", "starting_structure": "a calculated one from the Alexandria database"}, "ground_state": {"method": "r²SCAN", "program": "dft", "energy_above_hull_meV_per_atom": 95, "magnetic_order": "ferromagnetic"}, "notes_on_the_results": {"notes": ["In 10²¹ V/m², Vzz comes out as +6.39 (asymmetry 0.00) at Bi. That isn't given as a value, since this run lacks the harder PAW data that we use for that element.", "In 10²¹ V/m², Vzz comes out as +5.35 (asymmetry 0.00) at Pd. That isn't given as a value, since it's what is left of large parts that cancel, on which our codes have disagreed.", "Among the atoms of F, Vzz lies along 3 different directions.", "By Löwdin's projections, F's p orbital along the axis of Vzz holds 1.68 electrons, and the two across it 1.97 each on average. These counts move charge from anions to cations, so they compare only between sites with like neighbours, and to about 0.03 electron. In our tests such counts followed large changes of a gradient, but not always those of about 10%.", "The gradients are those of the magnetic state, whose order, uneven filling of the orbitals or slight distortion can give a site a gradient or an asymmetry that the structure's symmetry forbids. Where it makes a site's atoms differ, the largest is given. Vzz runs from +18.3 to +19.8 at F.", "The remaining notes are on the crystal's structure and ground state.", "A distortion to a lower symmetry strains the crystal by up to 0.4% and shifts atoms by up to 0.02 Å, which is averaged out in the structure that is given."]}, "run_times": {"this_property": ["r²SCAN single point with electric field gradients, 2 runs (8 atoms, spin-polarised): 17 s (11×11×11 k-mesh) and 30 s (14×14×14 k-mesh) on 16 vCPUs (AMD EPYC).", "r²SCAN single point (8 atoms, 600 k-points, spin-polarised): 38 s on 4 vCPUs (AMD EPYC).", "Together these used 15 vCPU-minutes."]}}